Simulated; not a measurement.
{"formula": "MoO2", "space_group": "Fm-3m", "property": "lattice thermal conductivity", "of": {"temperature_K": 600}, "method": {"name": "the phonons' Boltzmann equation with three-phonon, four-phonon and isotope scattering but none by spins, and wave-like tunnelling between branches, on forces from r²SCAN+U", "program": "The DFT code, phono3py 4.13 and FourPhonon 1.3, with our own scripts for the force constants", "known_error": "In our test of r²SCAN near 300 K on 44 crystals that are bonded in three dimensions, it lay typically 13% above single crystals' measured values and 50% above polycrystals', and one in ten was off by a factor of 2. None of those was a metal or a magnet, or held hydrogen."}, "notes": ["The conductivity is a mean over directions, for the perfect lattice as it is at 0 K, whether or not that survives to this temperature.", "The force constants were fitted to the forces in 70 randomly displaced supercells, with Born charges found by perturbation theory with PBEsol+U, on the crystal as relaxed in that, with a U of 4.38 eV on Mo.", "The forces are those of the ferromagnetic state that was calculated, at 0 K. Heat that the spins carry is left out, and so is their scattering of phonons. That scattering would lower the lattice's part, above all where the spins are disordered. In our test at 300 K, MnF₂, MnO and MnTe, and NiO and Fe₂O₃ with a U, came out at 0.7 to 1.4 times their measured conductivities, but Cr₂O₃ at 3.4 times.", "The strongest bonds set the cubic forces' share, which says little of a loosely held atom.", "The carriers' medians are weighted by the heat that each mode carries, and that of the free path needn't be the product of the other two. These medians follow whichever modes still carry the heat, so more scattering can raise them.", "Branches are counted from the lowest at each wavevector.", "The phonons' mesh has 4,913 wavevectors, and a listed mode's share of the heat is that of all its equivalent wavevectors together. The modes nearest Γ also stand for the longer waves that the mesh misses, so their shares, and those of the lowest frequencies, depend on the mesh.", "Tunnelling between branches is in the conductivity, and is left out of the shares of the heat and of the medians.", "The grains' walls are taken to scatter every phonon.", "The heat capacity and the diffusivity too are the vibrations' alone.", "Wavevectors q are in the reciprocal axes of the conventional cell.", "The remaining notes are on the crystal's structure and ground state.", "The gap in r²SCAN+U may be too narrow, but a U on Mo or W can also open a gap in a crystal that is really a metal.", "r²SCAN+U can choose the wrong magnetic order, or give one to a crystal that really has none."], "caution": "The crystal's structure or ground state is in some doubt; see the notes after the results.", "structure": {"cell": {"a": 4.938}, "sites": [["Mo", "4a", 0, 0, 0], ["O", "8c", 0.25, 0.25, 0.25]], "relaxed_in": "r²SCAN+U (U = 2.7 eV on Mo)", "starting_structure": "a calculated one from the Alexandria database"}, "values": {"conductivity_W_per_m_K": 19, "isotopically_pure_conductivity_W_per_m_K": 20, "conductivity_in_100_nm_grains_W_per_m_K": 14, "frequency_below_which_heat_is_carried_in_100_nm_grains_cm-1": {"50%": 190, "90%": 499}, "percent_of_heat_by_the_lowest_three_branches_in_100_nm_grains": 70, "lattice_thermal_diffusivity_mm2_per_s": 5.2, "isochoric_heat_capacity_MJ_per_m3_K": 3.75, "heat_carriers": {"median_free_path_nm": 21, "median_speed_km_per_s": 5.0, "median_lifetime_ps": 4.3, "percent_of_heat_capacity_that_carries_half_the_heat": 2.1}, "frequency_below_which_heat_is_carried_cm-1": {"50%": 145, "90%": 474}, "percent_of_heat_by_frequency_cm-1": {"0 to 100": 33, "100 to 200": 31, "200 to 300": 12, "300 to 400": 5, "400 to 500": 11, "500 to 600": 6, "over 600": 1}, "percent_of_heat_by_branch": {"1": 21, "2": 26, "3": 31, "4": 5, "5": 5, "6": 8, "7 to 9": 4}, "modes_that_carry_the_most_heat": [{"branch": 2, "at": "q = (1/17, 1/17, 1/17)", "equivalent_wavevectors": 8, "frequency_cm-1": 37, "speed_km_per_s": 5.4, "lifetime_ps": 65, "percent_of_heat": 4.0}, {"branch": 1, "at": "q = (1/17, 1/17, 1/17)", "equivalent_wavevectors": 8, "frequency_cm-1": 37, "speed_km_per_s": 5.4, "lifetime_ps": 65, "percent_of_heat": 4.0}, {"branch": 3, "at": "q = (1/17, 1/17, 1/17)", "equivalent_wavevectors": 8, "frequency_cm-1": 56, "speed_km_per_s": 8.0, "lifetime_ps": 28, "percent_of_heat": 3.8}, {"branch": 3, "at": "q = (2/17, 0, 0)", "equivalent_wavevectors": 6, "frequency_cm-1": 73, "speed_km_per_s": 9.1, "lifetime_ps": 26, "percent_of_heat": 3.3}, {"branch": 3, "at": "q = (3/17, 1/17, 1/17)", "equivalent_wavevectors": 24, "frequency_cm-1": 114, "speed_km_per_s": 8.4, "lifetime_ps": 9.9, "percent_of_heat": 3.2}, {"branch": 3, "at": "q = (2/17, 2/17, 0)", "equivalent_wavevectors": 12, "frequency_cm-1": 94, "speed_km_per_s": 8.2, "lifetime_ps": 14, "percent_of_heat": 2.2}, {"branch": 2, "at": "q = (3/17, 1/17, 1/17)", "equivalent_wavevectors": 24, "frequency_cm-1": 65, "speed_km_per_s": 5.2, "lifetime_ps": 15, "percent_of_heat": 1.8}, {"branch": 2, "at": "q = (2/17, 2/17, 0)", "equivalent_wavevectors": 12, "frequency_cm-1": 65, "speed_km_per_s": 5.5, "lifetime_ps": 23, "percent_of_heat": 1.8}], "heat_capacity_weighted_anharmonic_linewidth_percent_of_frequency": 2.4, "cubic_forces_at_classical_thermal_displacements_percent_of_harmonic": 15, "four_phonon_percent_of_heat_carrying_phonons_scattering": 4, "tunnelling_percent_of_conductivity": 3}, "ground_state": {"method": "r²SCAN+U", "program": "dft", "energy_above_hull_meV_per_atom": 0, "magnetic_order": "ferromagnetic"}, "notes_on_the_results": {"notes": ["The conductivity would be 4% higher without four-phonon scattering, and 1% lower in the relaxation-time approximation.", "Our own correction for the longest sound waves, which phono3py's mesh samples poorly, gives 9% of the conductivity.", "Tunnelling isn't calculated again for the mean values without four-phonon scattering, with one isotope of each element and in grains, but is held at 0.49 W/(m K).", "By the fitted force constants, the lowest optical mode at Γ is 423 cm⁻¹, with 75% of its kinetic energy on O and 25% on Mo; and the lowest mode of the waves that double the cell, at L, is 189 cm⁻¹, moving the atoms mostly across the wavevector, with 96% of its kinetic energy on Mo.", "A separate calculation of its harmonic spectrum, by frozen waves, found no imaginary mode at its own wavevectors.", "The remaining notes are on the crystal's structure and ground state.", "A U works against bonds between atoms of Mo or W, and favours moments in their place: in our tests with r²SCAN, it removed the pairs of MoO₂'s measured structure, and took the real La₂Mo₂O₇ from 9 to 67 meV per atom above the hull. Here such atoms have moments and lie near enough to bond, so those moments, the structure and any gap may be false, and the crystal may seem more stable than it is."]}, "run_times": {"this_property": ["Drawing of randomly displaced supercells: 1 s on 4 vCPUs (AMD EPYC).", "r²SCAN+U single point, 70 runs (spin-polarised): from 10 s (18 atoms, 16 k-points) to 37 s (27 atoms, 16 k-points) on 4 vCPUs (AMD EPYC), summing to 26 min.", "r²SCAN+U single point, 4 runs (30 atoms, spin-polarised): from 14 s (18 k-points) to 20 s (24 k-points) on 16 vCPUs (AMD EPYC), summing to 70 s.", "PBEsol+U single point, 5 runs (3 atoms, spin-polarised): from 4 s (7×7×7 k-mesh) to 7 s (11×11×11 k-mesh) on 4 vCPUs (AMD EPYC), summing to 28 s.", "PBEsol+U search for the lowest filling of the orbitals, 2 runs (3 atoms, 5×5×5 k-mesh, spin-polarised, light settings): 2 s each on 4 vCPUs (AMD EPYC).", "PBEsol+U relaxation (3 atoms, 7×7×7 k-mesh, spin-polarised, 5 steps): 8 s on 4 vCPUs (AMD EPYC).", "PBEsol+U single point with band energies, 3 runs (3 atoms, 11×11×11 k-mesh, spin-polarised): from 5 s (bands at 11 k-points) to 8 s (bands at 74 k-points) on 4 vCPUs (AMD EPYC), summing to 19 s.", "PBEsol+U DFPT permittivity and Born charges with their ground state (3 atoms, 7×7×7 k-mesh, 8×8×8 k-mesh for the field's response in a reduced basis, 12×12×12 k-mesh for the sum of the electric susceptibility, spin-polarised): 25 s on 4 vCPUs (AMD EPYC).", "phono3py and FourPhonon, phonon Boltzmann transport with three-phonon scattering and randomly sampled four-phonon processes, after a fit of force constants to given forces (3 atoms, 4,913 three-phonon q-points): 81 s on 16 vCPUs (Intel Xeon).", "Together these used 2.5 vCPU-hours."]}}